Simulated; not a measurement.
{"formula": "MgSn(AsO4)2", "space_group": "C2/m", "property": "spin–orbit splittings at the band edges", "method": {"name": "r²SCAN with spin–orbit coupling", "program": "dft", "known_error": "In our tests on 11 semiconductors with no atom heavier than tellurium, r²SCAN's split-off energies were typically 5% under the measured ones (in Carrier and Wei, arXiv:cond-mat/0403409), while its gaps are usually too narrow, and its spin splittings have had only one test against measurement (Sakano et al., arXiv:1205.3005)."}, "notes": ["The bands, and so the gap, were made self-consistent with spin–orbit coupling, with no atom moved.", "The crystal has an inversion, which with time reversal keeps every level twofold, so no band's spins are split.", "Coordinates of k are in the reciprocal axes of the conventional cell.", "The remaining notes are on the crystal's structure and ground state.", "The gap in r²SCAN is typically 20 to 30% too narrow, by our tests."], "structure": {"cell": {"a": 8.145, "b": 5.498, "c": 6.575, "beta": 91.11}, "sites": [["Mg", "2a", 0, 0, 0], ["Sn", "2c", 0, 0, 0.5], ["As", "4i", 0.35, 0, 0.2505], ["O", "4i", 0.2416, 0, 0.0391], ["O", "4i", 0.246, 0, 0.4702], ["O", "8j", 0.0246, 0.2474, 0.7403]], "relaxed_in": "r²SCAN", "starting_structure": "a calculated one, made by putting other elements into a structure from the Materials Project or the Crystallography Open Database and relaxing it with the learned potential PET-OMat"}, "values": {"r²SCAN_gap_without_the_coupling_eV": 2.54, "r²SCAN_gap_with_the_coupling_eV": 2.55, "valence_top_at": "zone-boundary point k = (0, 0, 0.5)", "conduction_bottom_at": "Γ", "valence_spin_splitting_meV": 0, "valence_spin_splitting_coefficient_α_eV_Å": 0, "conduction_spin_splitting_meV": 0, "conduction_spin_splitting_coefficient_α_eV_Å": 0}, "ground_state": {"method": "r²SCAN", "program": "dft", "energy_above_hull_meV_per_atom": 31, "magnetic_order": "none"}, "notes_on_the_results": {"notes": ["Without the coupling, neither edge is a threefold level that lies clear of the other bands, so no split-off energy is given."]}, "run_times": {"this_property": ["r²SCAN+SOC single point with band energies (12 atoms, 60 k-points, with a search for the band edges over many further k-points): 19 s on 16 vCPUs (AMD EPYC)."]}}